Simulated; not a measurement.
{"formula": "Ag2SnGeSe4", "space_group": "Pmn2_1", "property": "effective masses", "method": {"name": "r²SCAN+rVV10 without spin–orbit coupling or phonons, as the bare bands' conductivity masses, averaged over each edge's carriers at 300 K", "program": "The DFT code and BoltzTraP2 26.3.1", "known_error": "In our tests against HSE06 with spin–orbit coupling, r²SCAN's mean masses were 8% off for the electrons of 12 semiconductors and 13% off for the holes of nine, which were mostly too light."}, "notes": ["A carrier's mass is the harmonic mean over directions.", "The distance to the next band is the least at one k-point, among the states within 0.1 eV of the edge.", "Spin–orbit coupling on its heavy atoms can change the masses markedly.", "Spin–orbit coupling splits a degenerate valence top, and can make the holes' density-of-states mass lighter.", "Coordinates of k are in the reciprocal axes of the conventional cell.", "The remaining notes are on the crystal's structure and ground state.", "r²SCAN+rVV10 puts Cu's and Ag's filled d levels too high, so such a compound's gap is typically 0.6 to 1.1 eV too narrow, and can close."], "structure": {"cell": {"a": 9.59, "b": 6.735, "c": 6.461}, "sites": [["Ag", "4b", 0.2456, 0.2037, 0], ["Sn", "2a", 0, 0.7373, 0.0349], ["Ge", "2a", 0, 0.3411, 0.4972], ["Se", "2a", 0, 0.3424, 0.1245], ["Se", "2a", 0, 0.6772, 0.6116], ["Se", "4b", 0.2096, 0.186, 0.5951]], "relaxed_in": "r²SCAN+rVV10", "starting_structure": "a calculated one from the Alexandria database"}, "values": {"electron_mass_mₑ": 0.35, "electron_masses_by_direction_mₑ": {"along a": 0.13, "along c": 1.7, "along b": 1.9}, "electron_density_of_states_mass_mₑ": 1.6, "effective_density_of_conduction_states_at_300_K_per_cm3": 5.3e+19, "conduction_bottom_at": "near k = (0.5, 0.2, 0.25)", "distance_to_the_next_conduction_band_eV": 0.0, "hole_mass_mₑ": 0.4, "hole_masses_by_direction_mₑ": {"along a": 0.16, "along b": 1.1, "along c": 3.3}, "hole_density_of_states_mass_mₑ": 1.5, "effective_density_of_valence_states_at_300_K_per_cm3": 4.8e+19, "valence_top_at": "zone-boundary point k = (0.5, 0.5, 0.5)", "distance_to_the_next_valence_band_eV": 0.0}, "ground_state": {"method": "r²SCAN+rVV10", "program": "dft", "energy_above_hull_meV_per_atom": 37, "magnetic_order": "none"}, "notes_on_the_results": {"notes": ["Two bands meet at the valence top, to within 5 meV."]}, "run_times": {"this_property": ["r²SCAN+rVV10 single point with band energies, 6 runs (16 atoms, 24 k-points): from 16 s (bands at 36 k-points) to 1.7 min (bands at 320 k-points) on 16 vCPUs (AMD EPYC), summing to 6.4 min.", "r²SCAN+rVV10 single point with band energies (16 atoms, 24 k-points, bands at 1 k-point): 16 s on 4 vCPUs (AMD EPYC).", "BoltzTraP2, band interpolation and Boltzmann transport (16 atoms, 5 bands, 704 irreducible k-points): 19 s on 4 vCPUs (Intel Xeon).", "Together these used 1.7 vCPU-hours."]}}